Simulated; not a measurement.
{"formula": "NbCuZnIn", "space_group": "Pmmm", "property": "orbital make-up of the electronic states", "method": {"name": "r²SCAN, with Löwdin's projections of the states", "program": "our DFT code", "known_error": "In our tests on 61 crystals, our DFT code and VASP agreed within 0.05 eV on a centre and 1 point on a share nine times in ten, but another choice of orbitals often changes a share by 10 to 60% of itself, and typically moves a centre by 0.1 eV, or by 0.3 for an early metal's d and 0.7 for a metal's p."}, "notes": ["Our DFT code projects the states on free atoms' orbitals, made orthogonal by Löwdin's method, and our own script averages over energy, so counts and shares are approximate.", "A shell's centre is the mean energy of the middle 80% of its filled states, over all its element's atoms, and its marks are the means around their 10% and 90% points. Its count includes its share of the bonds, so a formally empty shell has one too.", "In our tests against measurement (in arXiv:1505.05245 and arXiv:2007.11150), r²SCAN put the d states of Zn and Cd 1.6 to 3.2 eV too high.", "Energies are from the Fermi level, and states are counted down to −12 eV, or −17 for Nb 4d, Zn 3d, In 5s and In 5p. A shell may have gaps between its marks, so its centre is a mean and needn't be a level. Weight in a distant band can pull a mark far out, and the centre too.", "Densities of states are of both spins, and are converged to about 5%, except beside narrow peaks and in dips. Those at the Fermi level are averaged over about 0.1 eV, so beside a steep edge they take in its tail.", "The rest of the states lies in shells that aren't named, such as most elements' outer s, or in no orbital, as between the atoms. Most metals' empty p shells aren't projected on, so their neighbours' counts and shares take in part of that weight.", "These states are calculated without spin–orbit coupling, which would split In 5p."], "structure": {"cell": {"a": 3.946, "b": 3.978, "c": 4.114}, "sites": [["Nb", "1a", 0, 0, 0], ["Cu", "1d", 0.5, 0, 0.5], ["Zn", "1f", 0.5, 0.5, 0], ["In", "1g", 0, 0.5, 0.5]], "relaxed_in": "r²SCAN", "starting_structure": "a calculated one from the Alexandria database"}, "values": {"filled_shells": {"Nb 4d": {"electrons_per_atom": 4.8, "centre_eV": -1.73, "lower_mark_eV": -5.1, "upper_mark_eV": -0.3}, "Cu 3d": {"electrons_per_atom": 9.7, "centre_eV": -2.79, "lower_mark_eV": -3.6, "upper_mark_eV": -1.7}, "Zn 3d": {"electrons_per_atom": 9.9, "centre_eV": -7.17, "lower_mark_eV": -7.4, "upper_mark_eV": -6.9}, "In 5s": {"electrons_per_atom": 1.2, "centre_eV": -6.18, "lower_mark_eV": -8.6, "upper_mark_eV": -2.1}, "In 5p": {"electrons_per_atom": 2.5, "centre_eV": -3.32, "lower_mark_eV": -6.8, "upper_mark_eV": -0.9}}, "states_at_the_fermi_level_per_eV_per_atom": 0.39, "mean_states_per_eV_per_atom_in_ranges_from_the_fermi_level": {"−1.5 to 0 eV": 0.77, "−0.3 to 0 eV": 0.52, "0 to 0.3 eV": 0.31, "0 to 1.5 eV": 0.31}, "shares_at_the_fermi_level_percent": {"Nb 4d": 72, "In 5p": 10, "Cu 3d": 9, "Zn 3d": 1, "the rest": 8}, "states_at_the_fermi_level_per_eV_per_atom_of_its_element": {"Nb 4d": 1.13, "Cu 3d": 0.14, "Zn 3d": 0.013, "In 5s": 0.004, "In 5p": 0.16}}, "ground_state": {"method": "r²SCAN", "program": "our DFT code", "energy_above_hull_meV_per_atom": 81, "magnetic_order": "none"}, "notes_on_the_results": {"notes": ["Within 1.5 eV of the Fermi level the density of states, per eV and atom and averaged over about 0.1 eV, is highest (0.91) at −1.15 eV. It stays above half of that from −2.12 to −0.08 eV, which reaches beyond those 1.5 eV. Within 1.5 eV of the Fermi level it is lowest (0.20) at +1.05 eV."]}, "run_times": {"this_property": ["Our DFT code, r²SCAN single point with density of states (4 atoms, 9×9×9 k-mesh, 4,624-point k-mesh for the density of states): 68 s on 4 vCPUs (Intel Xeon)."]}}